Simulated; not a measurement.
{"formula": "InAlO3", "space_group": "R-3", "property": "relaxed structure and formation energy", "method": {"name": "r²SCAN", "program": "dft", "known_error": "On oxides and halides in our tests, it missed measured formation enthalpies by 0.07 eV per atom and volumes by 1% on average. Its competing phases and elements may have used any of our builds. Put on one zero, their energies agreed within 0.13 meV per atom in nine of ten, but about one magnetic run in fifty ended in another state."}, "notes": ["A learned potential took the relaxation's first steps, and DFT finished it. No distortion of lower symmetry was looked for, except any that an order of spins or orbitals brings, so the crystal may be unstable against one.", "The hull is built from a list of measured and predicted phases of these elements, in the same method. Most of those were relaxed by a learned potential and then loosely by DFT, which in a few left the potential's cell as it was.", "The formation energy is relative to tetragonal In, fcc Al and O₂ molecules.", "The gap in r²SCAN is typically 20 to 30% too narrow, by our tests."], "values": {"formation_energy_eV_per_atom": -2.52, "energy_above_hull_meV_per_atom": 60, "cohesive_energy_eV_per_atom": 5.42, "band_gap_eV": 3.34, "gap_is_direct": false, "least_direct_gap_eV": 3.55, "density_g_per_cm3": 6.0, "volume_Å3_per_atom": 10.5, "magnetic_order": "none", "dimensions_of_bonding": 3, "is_polar": false, "nearest_neighbours_Å": {"Al–O": 1.89, "In–O": 2.09}, "neighbours": {"In": "6 O (3 at 2.09 and 3 at 2.29 Å) [InO₆ octahedron, angles 71 to 105°]", "Al": "6 O (3 at 1.89 and 3 at 1.97 Å) [AlO₆ octahedron, angles 80 to 100°]", "O": "2 Al at 1.89 and 1.97 Å and 2 In at 2.09 and 2.29 Å"}, "shortest_distances_of_other_pairs_Å": {"In–Al": 2.94, "Al–Al": 2.96, "In–In": 3.06}, "lowest_mixture_of_other_formulas": [{"formula": "Al2O3", "space_group": "R-3c", "share_of_atoms": 0.5, "formation_energy_eV_per_atom": -3.308, "structure_is_from": "the Materials Project"}, {"formula": "In2O3", "space_group": "Ia-3", "share_of_atoms": 0.5, "formation_energy_eV_per_atom": -1.851, "structure_is_from": "the Materials Project"}], "energy_above_that_mixture_meV_per_atom": 60}, "structure": {"cell": {"a": 5.095, "c": 14.016}, "sites": [["In", "6c", 0, 0, 0.1362], ["Al", "6c", 0, 0, 0.3457], ["O", "18f", 0.0175, 0.3839, 0.9243]], "relaxed_in": "r²SCAN", "before_relaxation": {"source": "a calculated one from the Open Quantum Materials Database", "space_group": "R-3", "cell": {"a": 5.116, "c": 14.082}, "sites": [["In", "6c", 0, 0, 0.136], ["Al", "6c", 0, 0, 0.3455], ["O", "18f", 0.0174, 0.3842, 0.9247]]}}, "notes_on_the_results": {"notes": ["Through its 6 O, In shares a face with 1 Al, edges with 3 In, and corners with 9 Al. Through its 6 O, Al shares a face with 1 In, edges with 3 Al, and corners with 9 In.", "Another structure of this formula, one from the Materials Project in space group P6_3/mmc, lies 28 meV per atom below the crystal. That structure has a formation energy of −2.548 eV per atom and 10.9 Å³ per atom, and is listed with 10 atoms in its primitive cell. On its own mesh of k-points, that structure's gap is 3.0 eV in r²SCAN.", "No moments survive from a start with parallel spins.", "The band gap is indirect, from a point near k = (0.26, −0.05, 0.12) to Γ. The least direct gap lies at a point near k = (0.04, 0, 0.02). Here k is in the reciprocal axes of the conventional cell."]}, "run_times": {"relaxation_and_ground_state": ["The learned potential PET-MAD, first guess at the structure, which DFT may not use (10 atoms): 12 s on 4 vCPUs (AMD EPYC).", "r²SCAN single point, 2 runs (10 atoms): 9 s (98 k-points, spin-polarised) and 12 s (432 k-points) on 4 vCPUs (AMD EPYC).", "r²SCAN relaxation (10 atoms, 98 k-points, 4 steps): 9 s on 4 vCPUs (AMD EPYC).", "r²SCAN single point with band energies, 4 runs (10 atoms, 98 k-points): from 6 s (bands at 30 k-points) to 8 s (bands at 18 k-points) on 4 vCPUs (AMD EPYC), summing to 28 s.", "Together these used 4.7 vCPU-minutes."]}}